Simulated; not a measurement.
{"formula": "Sc12Cu6Ga", "space_group": "Im-3", "property": "relaxed structure and formation energy", "method": {"name": "r²SCAN", "program": "dft", "known_error": "On alloys and other crystals with few anions or none in our tests, it missed measured formation enthalpies by 0.05 eV per atom and volumes by 1.5% on average. Its competing phases and elements may have used any of our builds. Put on one zero, their energies agreed within 0.13 meV per atom in nine of ten, but about one magnetic run in fifty ended in another state."}, "notes": ["A learned potential took the relaxation's first steps, and DFT finished it. No distortion of lower symmetry was looked for, except any that an order of spins or orbitals brings, so the crystal may be unstable against one.", "The hull is built from a list of measured and predicted phases of these elements, in the same method. Most of those were relaxed by a learned potential and then loosely by DFT, which in a few left the potential's cell as it was.", "In our tests the cohesive energies of 22 transition metals missed by 0.4 eV per atom on average, and a compound carries its elements' errors in proportion.", "The states at the Fermi level are averaged over about 0.1 eV.", "The formation energy is relative to hcp Sc (ferromagnetic in r²SCAN, unlike the real metal; the moments lower that metal by about 40 meV per Sc atom), fcc Cu and α-Ga.", "Our list of phases has no other structure of this formula, so none was compared."], "structure": {"cell": {"a": 9.083}, "sites": [["Sc", "24g", 0, 0.1885, 0.2908], ["Cu", "12e", 0.1304, 0, 0.5], ["Ga", "2a", 0, 0, 0]], "relaxed_in": "r²SCAN", "before_relaxation": {"source": "a calculated one from the Alexandria database", "space_group": "Im-3", "cell": {"a": 9.121}, "sites": [["Sc", "24g", 0, 0.1886, 0.289], ["Cu", "12e", 0.1313, 0, 0.5], ["Ga", "2a", 0, 0, 0]]}}, "values": {"formation_energy_eV_per_atom": -0.228, "energy_above_hull_meV_per_atom": 45, "cohesive_energy_eV_per_atom": 4.15, "band_gap_eV": 0.0, "states_at_fermi_level_per_eV_per_atom": 0.48, "unenhanced_sommerfeld_coefficient_mJ_per_K2_per_mol_of_atoms": 1.14, "density_g_per_cm3": 4.39, "volume_Å3_per_atom": 19.72, "magnetic_order": "none", "dimensions_of_bonding": 3, "is_polar": false, "nearest_neighbours_Å": {"Cu–Cu": 2.37, "Sc–Cu": 2.51, "Sc–Ga": 3.15}, "neighbours": {"Sc": "4 Cu (1 at 2.51, 2 at 2.82 and 1 at 3.18 Å), 1 Ga at 3.15 Å and 9 Sc (4 at 3.28, 4 at 3.41 and 1 at 3.42 Å)", "Cu": "1 Cu at 2.37 Å and 8 Sc (2 at 2.51, 4 at 2.82 and 2 at 3.18 Å)", "Ga": "12 Sc at 3.15 Å [icosahedron]"}, "lowest_mixture_of_other_formulas": [{"formula": "Sc2Cu", "space_group": "Pnma", "share_of_atoms": 0.711, "formation_energy_eV_per_atom": -0.205, "structure_is_by_analogy": true}, {"formula": "ScCu", "space_group": "Pm-3m", "share_of_atoms": 0.158, "formation_energy_eV_per_atom": -0.27, "structure_is_from": "the Materials Project"}, {"formula": "Sc3Ga2", "space_group": "I4/mcm", "share_of_atoms": 0.132, "formation_energy_eV_per_atom": -0.643, "structure_is_from": "the Materials Project"}], "energy_above_that_mixture_meV_per_atom": 45}, "notes_on_the_results": {"notes": ["No lower state came from starting with parallel spins."]}, "run_times": {"relaxation_and_ground_state": ["The learned potential PET-MAD, first guess at the structure, which DFT may not use (19 atoms): 12 s on 4 vCPUs (Intel Xeon).", "r²SCAN single point, 3 runs (19 atoms): from 12 s (5×5×5 k-mesh, light settings) to 33 s (256 k-points) on 4 vCPUs (Intel Xeon), summing to 64 s.", "r²SCAN single point, 2 runs (19 atoms, 5×5×5 k-mesh, spin-polarised, light settings): 8 to 10 s each on 16 vCPUs (Intel Xeon).", "r²SCAN relaxation (19 atoms, 5×5×5 k-mesh, 5 steps): 8 s on 16 vCPUs (AMD EPYC).", "r²SCAN single point with band energies (19 atoms, 5×5×5 k-mesh, bands at 43 k-points): 12 s on 16 vCPUs (Intel Xeon).", "Together these used 15 vCPU-minutes."]}}